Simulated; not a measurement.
{"property": "binding of a point defect to a dislocation", "host": "Si", "host_structure": "diamond-cubic", "dislocation": "Lomer edge dislocation", "burgers_vector": "1/2⟨110⟩, 3.85 Å long", "line": "⟨110⟩", "glide_plane": "{001}", "form": "5/7 ring (rings as seen along the line)", "defect": "Ga in place of Si", "series": ["Substitutes for Si, and its vacancy, at the Lomer edge dislocation in Si, by defect", "Ga in place of Si at the dislocations of Si, by dislocation", "Substitutional Ga at the Lomer edge dislocation in diamond-cubic elements, by host"], "definition": "The defect's energy in the perfect crystal less that at its best place found at the core, each over the same cell without it, so that a positive value means attraction. The defect is defined by the atoms added and removed, and may take any shape. The main value has the Fermi level at the middle of each method's own gap, and on each side the charge that HSE06 makes stable there, among those found. The cores' own bands keep their filling.", "cell": "A periodic cell of 560 atoms, 15.4 Å long along the line, has two straight dislocations of opposite sign. Each lies 19 Å from the nearest other, and the cell was strained to cancel its mean stress, except along the line. One dislocation takes the defect.", "method": "Plane-wave PAW DFT in our DFT code, at 0 K, with no vibrations or spin–orbit coupling. Every run has a cutoff of 330 eV (the middle of its fade, and below the program's default for many elements) and Gaussian smearing of 0.01 eV. r²SCAN relaxed the structures, at its own lattice. The values in HSE06 and a dielectric-dependent r²SCAN hybrid (8.5% exact exchange, which is 1/ε∞ in r²SCAN) are single points on those. Each supercell's energy follows our DFT code's search for lower electronic states, magnetic ones included. The reference is a perfect supercell of 576 atoms with the same length along the line. Forces are under 0.02 eV/Å, at the k-point (¼, ¼, ¼). Charged cells have Kumagai and Oba's correction, with r²SCAN's static permittivity (a mean of 11.7), and the two cells are aligned by the potential at the atoms farthest from the cores. A charge counts only where our own test finds its carriers bound to the defect, and not spread through the cell or along a core. A carrier that only a hybrid's own relaxation would trap is missed.", "search": "At the core the learned potential PET-MAD made 65 relaxations, from unlike sites and from random leaps. At each charge of the main search another learned potential relaxed 45 starts. DFT relaxed 9 structures: the lowest of those and some sites picked for their strain or bonding, and at other charges its own lowest and some with a bond opened. The perfect crystal was searched likewise, with 3 in DFT.", "known_errors": "This kind of calculation missed its small check against measurements. In Si, r²SCAN binds neutral O 44% and neutral B 90% more strongly than measured, and neutral Au 53% more weakly, though measurements average over sites. A weaker check of sites, mostly against images of nitride alloys, passed with 9 of 10: in eight cases in GaN, AlN and diamond (four from one experiment) r²SCAN puts the solute on the observed side of the core, as its size alone would, and in GaN it picks the dislocation that gathers more Al, but not the one that gathers more Mg. Binding energies in other hosts, and the charge levels, are unchecked. In 15 repeats, a cell with 1.8 times the atoms changed r²SCAN's binding by 0.025 eV (3%) on average, and by up to 0.08 eV (20%) for a charged dopant in GaAs. In 5, a longer line changed it by 0.016 eV (1%) on average. In 29 random cases, two searches from different seeds, one twice as wide and neither with exchanges of atoms, gave main values within 0.05 eV in 25. For a vacancy and an interstitial in SiC they differed by 0.6 and 0.7 eV (19 and 66%). In 6 cases the energy at some charge differed by over 0.1 eV, so the other charges and the levels are less sure. On 67 bindings in 14 semiconductors, r²SCAN in VASP differed by 0.024 eV (2%) on average, and at most by 0.18 eV (43%), for Cu in InP. That leaves out five in which VASP ended in another spin state, and those in which it gave no value. In 58 tests of r²SCAN, PBEsol and RPBE on small cells, these settings gave forces within 0.5% of those at 600 eV with the default cores.", "doubts": ["Some of these results are doubtful; see the notes after them."], "charge": {"at_the_core": -1, "in_the_perfect_crystal": -1}, "binding_energy_eV": {"r²SCAN": 0.76, "HSE06": 0.84, "dielectric-dependent r²SCAN hybrid": 0.79}, "agreement": "All find attraction. They span 0.08 eV, or 10% of their mean size.", "by_charge": {"+1": {"r²SCAN at the core": "leaves holes in a band", "r²SCAN in the perfect crystal": "leaves holes in a band"}, "0": {"r²SCAN at the core": "leaves holes in a band", "r²SCAN in the perfect crystal": "leaves holes in a band"}, "−1": {"r²SCAN at the core": "4 Si at 2.45–2.58 Å, 0.0 μB", "r²SCAN in the perfect crystal": "4 Si at 2.38 Å, 0.0 μB", "binding_eV": {"r²SCAN": 0.76, "HSE06": 0.84}}}, "charge_levels": {"about": "Transitions between the charges that count, in eV above the perfect crystal's valence edge, so with no shallow, hydrogen-like ones. HSE06 has only the charges that r²SCAN makes stable in or near its gap, at the core or in the crystal. The core's are given only within the window in which the clean core stays neutral, as judged by the clean array's bands and by opening a bond to trap two carriers.", "r²SCAN": {"crystal's_gap": 0.77, "in_the_perfect_crystal": "none found", "window": [0.21, 0.54], "at_the_core": "none found", "binding_eV_with_the_Fermi_level_at_the_window's_ends": [0.76, 0.76]}, "HSE06": {"crystal's_gap": 1.15, "in_the_perfect_crystal": "none found", "window": [0.23, 0.93], "at_the_core": "none found", "binding_eV_with_the_Fermi_level_at_the_window's_ends": [0.84, 0.84]}}, "by_place": {"about": "r²SCAN's binding at each unlike place that it relaxed, with the charge −1 there and in the perfect crystal. ", "columns": ["x from the core's middle (Å)", "y", "the clean site's volume (% over the crystal's)", "nearest atoms", "binding (eV)"], "rows": [[0.0, -3.1, 20.7, "4 Si at 2.45–2.58 Å", 0.76], [0.0, -4.5, 9.2, "4 Si at 2.44–2.47 Å", 0.5], [-2.2, -1.9, 10.8, "4 Si at 2.41–2.55 Å", 0.41], [-9.7, -7.5, -0.1, "4 Si at 2.36–2.39 Å", 0.02, "between the dislocations"], [0.0, 4.0, -10.9, "4 Si at 2.31 Å", -0.55]]}, "structures_in_r²SCAN": {"about": "Of the main states. Atoms are given in Å from the guest, with z along the line, and at the core y normal to {001}. The crystal's nearest neighbours are 2.36 Å apart. A Löwdin charge depends on its basis, and suits only a comparison of the two places.", "clean_core": {"period_ang": 3.85, "in_7.70_ang_of_line": {"rings_of_3_4_5_or_7_atoms": {"5": 4, "7": 4}, "atoms_without_their_four_usual_neighbours": {}}, "shortest_and_longest_bonds_ang": {"Si–Si": [2.27, 2.56]}, "least_and_greatest_bond_angle_deg": [96, 129]}, "at_the_core": {"ang_from_the_core's_middle": 3.1, "side": "away from the extra half-plane (stretched)", "clean_site's_Voronoi_volume_percent_over_the_crystal's": 20.7, "clean_site's_neighbours": {"Si": 4}, "electron's_potential_energy_at_the_clean_site_over_the_far_atoms'_eV": -0.7, "nearest_atoms": "4 Si at 2.45–2.58 Å", "ang_off_its_site": 0.02, "host_atoms_that_moved_over_0.3_bonds": 0, "Lowdin_charge_e": -0.2, "moment_added_to_the_cell_muB": 0.0, "charge_correction_eV": 0.06, "atoms": ["Ga 0.00 0.00 0.00", "Si 0.00 -1.50 -1.94", "Si 0.00 -1.50 1.94", "Si 2.28 1.21 0.00", "Si -2.28 1.21 0.00", "Si 0.00 -0.04 -3.85", "Si 0.00 -0.04 3.85", "Si 1.95 -2.95 1.94", "Si 1.95 -2.95 -1.94", "Si -1.95 -2.95 1.94", "Si -1.95 -2.95 -1.94", "Si 2.68 2.55 -1.91", "Si 2.68 2.55 1.91", "Si -2.68 2.55 -1.91", "Si -2.68 2.55 1.91", "Si 4.16 -0.23 0.00", "Si -4.16 -0.23 0.00"]}, "in_the_perfect_crystal": {"nearest_atoms": "4 Si at 2.38 Å", "ang_off_its_site": 0.0, "host_atoms_that_moved_over_0.3_bonds": 0, "Lowdin_charge_e": -0.26, "moment_added_to_the_cell_muB": 0.0, "charge_correction_eV": 0.07, "atoms": ["Ga 0.00 0.00 0.00", "Si 1.12 -0.79 1.94", "Si 1.12 -0.79 -1.94", "Si -2.24 -0.79 0.00", "Si 0.00 2.38 0.00", "Si 0.01 -0.01 3.85", "Si 0.01 -0.01 -3.85", "Si 3.33 -0.01 1.94", "Si 1.12 -3.14 1.94", "Si 2.21 3.16 0.00", "Si -2.24 -3.14 0.00", "Si 1.12 -3.14 -1.94", "Si -3.35 -0.01 1.91", "Si -1.11 3.16 1.91", "Si 3.33 -0.01 -1.94", "Si -3.35 -0.01 -1.92", "Si -1.11 3.16 -1.92"]}}, "notes_on_the_results": {"doubts": ["So whatever happens over about 5 Å from a core may owe more to the cell than to a lone dislocation."]}, "run_times": ["r²SCAN relaxation of the host alone in the dipole's cell, with a search for lower electronic states, in our DFT code (560 atoms): 302 s on 32 vCPUs (AMD EPYC).", "a search of a defect's sites and shapes, with the learned potential PET-MAD, 2 runs (560 to 576 atoms): 132 to 324 s each on 16 vCPUs (AMD EPYC, Intel Xeon).", "r²SCAN relaxation of the defect in the dipole's cell, with a search for lower electronic states, in our DFT code, 9 runs (560 atoms): 352 to 1,447 s each on 32 vCPUs (AMD EPYC).", "relaxations with a learned potential, and not DFT, 6 runs (560 to 576 atoms): 4 to 8 s each on one shared H100.", "HSE06 single point of the defect in the dipole's cell, with a search for lower electronic states, in our DFT code, 2 runs (560 atoms): 45 to 47 s each on one H100.", "HSE06 single point of the host alone in the dipole's cell, with a search for lower electronic states, in our DFT code (560 atoms): 49 s on one H100.", "r²SCAN relaxation of carriers that the clean core traps, in the dipole's cell, with a search for lower electronic states, in our DFT code, 2 runs (560 atoms): 529 to 591 s each on 32 vCPUs (AMD EPYC).", "dielectric-dependent r²SCAN hybrid single point of the defect in the dipole's cell, with a search for lower electronic states, in our DFT code (560 atoms): 59 s on one H100.", "dielectric-dependent r²SCAN hybrid single point of the host alone in the dipole's cell, with a search for lower electronic states, in our DFT code (560 atoms): 56 s on one H200.", "r²SCAN relaxation of the host alone in the perfect supercell, with a search for lower electronic states, in our DFT code (576 atoms): 321 s on 32 vCPUs (AMD EPYC).", "r²SCAN relaxation of the defect in the perfect supercell, with a search for lower electronic states, in our DFT code, 3 runs (576 atoms): 310 to 898 s each on 32 vCPUs (AMD EPYC).", "HSE06 single point of the defect in the perfect supercell, with a search for lower electronic states, in our DFT code (576 atoms): 51 s on one H200.", "HSE06 single point of the host alone in the perfect supercell, with a search for lower electronic states, in our DFT code (576 atoms): 47 s on one H100.", "dielectric-dependent r²SCAN hybrid single point of the defect in the perfect supercell, with a search for lower electronic states, in our DFT code (576 atoms): 58 s on one H200.", "dielectric-dependent r²SCAN hybrid single point of the host alone in the perfect supercell, with a search for lower electronic states, in our DFT code (576 atoms): 56 s on one H200."]}